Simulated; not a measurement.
{"formula": "TlCeTeS", "space_group": "R3m", "property": "orbital make-up of the electronic states", "method": {"name": "r²SCAN+rVV10, with Löwdin's projections of the states", "program": "our DFT code", "known_error": "In our tests on 61 crystals, our DFT code and VASP agreed within 0.05 eV on a centre and 1 point on a share nine times in ten, but another choice of orbitals often changes a share by 10 to 60% of itself, and typically moves a centre by 0.1 eV, or by 0.3 for an early metal's d and 0.7 for a metal's p."}, "notes": ["Our DFT code projects the states on free atoms' orbitals, made orthogonal by Löwdin's method, and our own script averages over energy, so counts and shares are approximate.", "A shell's centre is the mean energy of the middle 80% of its filled states, over all its element's atoms, and its marks are the means around their 10% and 90% points. Its count includes its share of the bonds, so a formally empty shell has one too.", "Energies are from the valence-band top, and states are counted down to −12 eV, or −17 for Tl 6s, Tl 6p, Ce 5d, Te 5s, Te 5p and S 3p. A shell may have gaps between its marks, so its centre is a mean and needn't be a level. Weight in a distant band can pull a mark far out, and the centre too.", "The shares of the highest filled and the lowest empty state are means over any states that are degenerate with them. Those within 0.3 eV can differ, since a flatter band nearby can outweigh that state.", "The rest of the states lies in shells that aren't named, such as most elements' outer s, or in no orbital, as between the atoms. Most metals' empty p shells aren't projected on, so their neighbours' counts and shares take in part of that weight.", "The d shell of Ce is wide enough to take in part of the neighbours' states, so its weight in the filled states can be too high.", "These states are calculated without spin–orbit coupling, which would split Ce 4f, Te 5p and Tl 6p.", "The remaining notes are on the crystal's structure and ground state.", "r²SCAN leaves the 4f electron of trivalent Ce at the Fermi level, which can make an insulator a metal. A partly filled 4f shell has several states in r²SCAN, and a calculation can end in one that is up to 0.1 eV per atom above the lowest.", "r²SCAN+rVV10 can choose the wrong magnetic order, or give one to a crystal that really has none."], "caution": "The crystal's structure or ground state is in some doubt; see the notes after the results.", "values": {"filled_shells": {"Tl 6s": {"electrons_per_atom": 1.9, "centre_eV": -5.18, "lower_mark_eV": -6.2, "upper_mark_eV": -1.6}, "Tl 6p": {"electrons_per_atom": 1.0, "centre_eV": null, "lower_mark_eV": null, "upper_mark_eV": -1.8}, "Ce 5d": {"electrons_per_atom": 1.8, "centre_eV": null, "lower_mark_eV": null, "upper_mark_eV": -1.6}, "Ce 4f": {"electrons_per_atom": 1.2, "centre_eV": -0.21, "lower_mark_eV": -2.0, "upper_mark_eV": 0.0}, "Te 5s": {"electrons_per_atom": 1.7, "centre_eV": -10.83, "lower_mark_eV": -11.7, "upper_mark_eV": -9.7}, "Te 5p": {"electrons_per_atom": 4.4, "centre_eV": -2.26, "lower_mark_eV": -4.3, "upper_mark_eV": -1.4}, "S 3p": {"electrons_per_atom": 4.6, "centre_eV": -3.07, "lower_mark_eV": -4.0, "upper_mark_eV": -1.9}}, "shares_within_0.3_eV_of_the_valence_band_top_percent": {"Ce 4f": 99}, "shares_within_0.3_eV_of_the_conduction_band_bottom_percent": {"Ce 4f": 88, "Ce 5d": 6, "Tl 6p": 3, "Te 5p": 1, "S 3p": 1, "the rest": 1}, "shares_of_the_highest_filled_state_percent": {"Ce 4f": 100}, "shares_of_the_lowest_empty_state_percent": {"Ce 4f": 85, "Ce 5d": 11, "Tl 6p": 2, "the rest": 1}}, "structure": {"cell": {"a": 4.393, "c": 23.112}, "sites": [["Tl", "3a", 0, 0, 0], ["Ce", "3a", 0, 0, 0.488], ["Te", "3a", 0, 0, 0.2399], ["S", "3a", 0, 0, 0.7649]], "relaxed_in": "r²SCAN+rVV10", "starting_structure": "a calculated one from the Open Quantum Materials Database"}, "ground_state": {"method": "r²SCAN+rVV10", "program": "our DFT code", "energy_above_hull_meV_per_atom": 61, "magnetic_order": "antiferromagnetic", "kind_of_order_is_decided_in_this_method": false}, "notes_on_the_results": {"notes": ["Part of Tl 6p lies far down, among the s bands, which pull its lower mark down to −11.4 eV, and can pull its centre too, which comes out at −4.23 eV, so neither is given as a value.", "Part of Ce 5d lies far down, among the s bands, which pull its lower mark down to −10.9 eV, and can pull its centre too, which comes out at −3.61 eV, so neither is given as a value.", "The remaining notes are on the crystal's structure and ground state.", "The magnetic order is undecided, since the states that were compared may fill their orbitals differently.", "Beside the open 4f shell of trivalent Ce, the gap in r²SCAN+rVV10 usually opens at the 4f levels, and one of this size was typically a third of HSE06's in our tests."]}, "run_times": {"this_property": ["Our DFT code, r²SCAN+rVV10 single point with density of states (8 atoms, 8×8×8 k-mesh, 15×15×15 k-mesh for the density of states, spin-polarised): 95 s on 16 vCPUs (Intel Xeon)."]}}